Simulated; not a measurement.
{"material": "amorphous Zr₆₅Ta₃₅ oxide", "family": "amorphous high-κ oxides", "design": {"base": "Ta", "second": "Zr", "second_percent": 65, "third": null, "third_percent": 0, "fourth": null, "fourth_percent": 0, "nitrogen": 0}, "nominal_atomic_percent": {"O": 68.5, "Ta": 11.02, "Zr": 20.47}, "method": "One cell of this glass, which learned potentials quenched from the melt and DFT then relaxed. One cell's values scatter about the glass's. Springs kept the hot anions from pairing. So fast a quench leaves more disorder than a real glass has, and the composition may really crystallise or unmix. VASP then calculated the cells in r²SCAN+rVV10 at one k-point, without spin. A cell counts as relaxed if no force is over 0.15 eV/Å. A learned potential proposes how the ions follow a strain or a field, and directions in which it slides are pinned. That can leave one cell's modulus a fifth too high. The moduli are Voigt's averages, an upper bound. Neighbours are counted within 1.32 times the cation's usual distance to its three nearest anions, and their means are over the cations. The mean bond length averages each kind of bond's median. The formation energy is from the elements' crystals and molecules, whose runs had their own cutoff and k-meshes, with no correction. The electrons' responses are plain r²SCAN's. The spectrum is of independent electrons on a finer mesh, with the empty bands raised by HSE06's shift. Tauc's line is fitted where α is 30,000 to 200,000 per cm, and no gap is given where it ends well below the cells' lowest transitions. The index is at 633 nm, from ε∞ in a finite field, with that spectrum's dispersion.", "check_against_measurements": {"summary": "Against measurements on dense films and bulk glasses of oxides and oxynitrides, this method's mean error, and its root-mean-square error in a change, were: density 1% low and 5% (45 cases); Young's modulus 18% low and 21% (29 cases); index 1% high and 3% (34 cases); dielectric constant κ 3% low and 37% (76 cases); Tauc gap 13% low and 23% (31 cases, and 1 with no value). Over amorphous materials of all sorts, they were 1% high and 2% for 50 bond lengths, and 1% high and 13% for 53 coordination numbers. No formation energy or thermal conductivity was compared.", "properties": {"density": {"bar": "met", "least_change_taken_as_resolved": "12%"}, "Young's modulus": {"bar": "missed, with an error in a change of 21% (23% among films), against a bar of 11% and 64% for predicting no change", "least_change_taken_as_resolved": "26%"}, "refractive index": {"bar": "missed, with an error in a change of 4.1% among films, against a bar of 3.5% and 19% for predicting no change", "least_change_taken_as_resolved": "7%"}, "dielectric constant κ": {"bar": "missed, with an error in a change of 37% (45% among films), against a bar of 15% and 90% for predicting no change", "least_change_taken_as_resolved": "57%"}, "Tauc gap": {"bar": "missed, with an error in a change of 23%, against a bar of 9% and 39% for predicting no change", "least_change_taken_as_resolved": "26%"}, "mean bond length": {"bar": "missed, with an error in a change of 2.7% among films, against a bar of 2% and 22% for predicting no change", "least_change_taken_as_resolved": "4%"}, "mean coordination number": {"bar": "missed, with an error in a change of 13% (15% among films), against a bar of 10% and 69% for predicting no change", "least_change_taken_as_resolved": "17%"}}}, "known_limit": "In the comparison with measurements, five of nine films with much La or Zr had a calculated κ of 1.6 to 1.8 times the measured one, though two of LaLuO₃ had a third too little. So a rise in κ that comes from adding either may not be real.", "atoms_in_the_cell": {"O": 70, "Ta": 12, "Zr": 20}, "density_g_per_cm3": 6.436, "youngs_modulus_gpa": 131.976, "mean_coordination": 6.312, "mean_bond_length_angstrom": 2.083, "formation_energy_ev_per_atom": -3.395, "static_dielectric_constant": 20.623, "refractive_index": 2.155, "tauc_gap_ev": 4.892, "bulk_modulus_gpa": 113.114, "shear_modulus_gpa": 50.545, "electronic_dielectric_constant": 4.474, "hse06_gap_between_levels_at_gamma_ev": 4.973, "failures": [], "structure_from_the_learned_potential": {"cubic_cell_side_angstrom": 11.012, "positions_angstrom": {"O": [[8.866, 6.621, 4.157], [2.184, 6.746, 9.312], [6.463, 9.495, 0.995], [1.351, 5.615, 6.993], [10.946, 5.984, 9.719], [1.44, 4.326, 3.76], [5.408, 7.168, 10.518], [8.167, 7.349, 10.037], [5.032, 7.693, 4.124], [7.248, 1.285, 9.705], [4.873, 4.853, 1.678], [4.362, 6.949, 7.988], [7.439, 2.025, 2.308], [5.938, 2.085, 4.382], [4.413, 5.574, 5.535], [6.594, 3.271, 0.298], [8.824, 5.52, 0.649], [6.933, 7.175, 6.404], [2.288, 7.664, 5.113], [8.301, 9.982, 10.355], [9.451, 3.202, 5.3], [4.636, 1.491, 9.293], [3.147, 6.064, 3.242], [1.983, 1.429, 4.091], [10.877, 7.429, 6.097], [7.278, 4.781, 9.236], [0.492, 8.477, 10.2], [4.172, 8.517, 1.853], [1.245, 7.658, 1.649], [0.925, 4.936, 1.014], [3.062, 3.484, 6.117], [5.462, 0.946, 1.036], [6.475, 4.434, 4.916], [8.65, 10.419, 2.003], [3.503, 10.088, 9.824], [1.504, 9.647, 3.733], [8.047, 0.886, 4.786], [4.342, 1.278, 6.077], [9.467, 4.469, 7.832], [7.312, 4.659, 2.642], [4.978, 10.513, 3.582], [8.675, 9.478, 7.057], [6.71, 7.194, 2.346], [2.898, 10.925, 1.699], [0.403, 2.52, 8.567], [3.547, 2.707, 1.084], [10.576, 10.978, 9.556], [6.179, 9.498, 8.935], [1.27, 8.729, 7.605], [9.247, 1.56, 0.521], [2.602, 0.177, 7.734], [4.226, 3.714, 3.651], [6.499, 0.391, 7.228], [9.655, 3.683, 10.288], [4.856, 9.594, 6.339], [9.532, 6.899, 7.978], [0.663, 2.698, 5.949], [1.764, 0.996, 10.348], [3.061, 6.0, 0.41], [10.011, 9.186, 4.674], [4.472, 4.394, 9.464], [9.055, 1.482, 7.565], [0.852, 2.125, 1.827], [7.251, 9.504, 4.224], [9.57, 3.537, 2.809], [0.847, 10.809, 6.044], [9.422, 7.877, 1.596], [0.216, 10.482, 1.281], [10.486, 0.75, 3.669], [5.9, 3.243, 7.237]], "Ta": [[1.336, 0.391, 2.525], [0.512, 6.939, 7.99], [8.427, 6.475, 2.37], [4.945, 3.306, 5.647], [1.229, 6.542, 0.105], [4.056, 6.151, 9.647], [5.72, 9.013, 2.796], [0.841, 9.047, 5.512], [8.994, 10.578, 3.818], [8.953, 5.483, 9.495], [6.746, 8.473, 10.369], [10.162, 2.902, 7.2]], "Zr": [[2.241, 1.414, 6.098], [3.663, 0.82, 0.033], [8.543, 3.499, 1.018], [5.078, 7.579, 6.243], [2.651, 8.039, 2.998], [1.486, 10.225, 9.191], [2.413, 5.331, 5.266], [2.739, 4.416, 1.944], [10.021, 9.33, 0.323], [4.613, 10.833, 8.064], [0.1, 2.807, 3.891], [5.433, 2.827, 1.983], [10.93, 1.862, 10.421], [6.093, 3.04, 9.256], [7.852, 3.111, 4.119], [6.07, 0.141, 5.221], [8.808, 7.758, 6.086], [5.376, 5.625, 3.468], [8.131, 10.895, 8.339], [7.436, 0.564, 0.639]]}}, "structure_relaxed_by_dft": {"cubic_cell_side_angstrom": 10.969, "positions_angstrom": {"O": [[8.816, 6.617, 4.045], [1.992, 6.525, 9.303], [6.396, 9.506, 0.978], [1.483, 5.547, 6.955], [10.67, 6.374, 9.863], [1.398, 4.428, 3.726], [5.095, 7.368, 10.519], [7.733, 7.031, 9.87], [4.99, 7.693, 4.098], [7.046, 1.09, 9.681], [4.868, 4.902, 1.612], [4.203, 7.015, 7.982], [7.442, 1.981, 2.218], [5.899, 2.043, 4.341], [4.412, 5.537, 5.507], [6.719, 3.281, 0.177], [8.723, 5.384, 0.526], [6.84, 7.142, 6.317], [2.358, 7.641, 5.23], [8.246, 9.793, 10.295], [9.076, 3.321, 5.589], [4.492, 1.589, 9.182], [3.187, 6.048, 3.231], [1.989, 1.333, 4.342], [10.79, 7.304, 6.046], [7.64, 4.334, 8.785], [0.797, 8.609, 10.513], [4.136, 8.53, 1.853], [1.233, 7.573, 1.895], [0.798, 4.962, 1.08], [2.978, 3.468, 6.052], [5.392, 1.021, 0.958], [6.402, 4.396, 4.817], [8.647, 10.346, 1.988], [3.557, 10.108, 9.825], [1.608, 9.652, 3.893], [8.043, 0.895, 4.773], [4.289, 1.294, 6.126], [10.248, 4.736, 7.928], [7.287, 4.607, 2.563], [4.983, 10.506, 3.558], [8.62, 9.498, 6.951], [6.69, 7.179, 2.275], [2.956, 0.009, 1.726], [0.744, 2.231, 8.097], [3.557, 2.824, 0.918], [10.478, 10.657, 9.426], [6.151, 9.414, 8.803], [1.128, 8.526, 7.677], [9.242, 1.419, 0.335], [2.657, 10.922, 7.646], [4.182, 3.68, 3.551], [6.57, 0.484, 7.204], [9.859, 3.622, 10.185], [4.908, 9.593, 6.296], [9.292, 6.878, 7.895], [0.506, 2.795, 5.783], [1.604, 0.93, 10.289], [2.974, 5.978, 0.449], [10.014, 9.138, 4.647], [4.65, 4.495, 9.456], [9.205, 1.68, 8.101], [1.16, 2.224, 2.087], [7.257, 9.463, 4.204], [9.51, 3.511, 2.842], [0.69, 10.733, 6.195], [9.384, 7.759, 1.376], [0.258, 10.474, 1.523], [10.451, 0.803, 3.678], [5.772, 3.296, 7.163]], "Ta": [[1.463, 0.378, 2.706], [0.385, 6.684, 7.912], [8.379, 6.399, 2.268], [4.849, 3.252, 5.572], [1.146, 6.595, 0.242], [3.935, 6.164, 9.634], [5.702, 9.003, 2.773], [0.817, 8.997, 5.617], [9.001, 10.541, 3.812], [8.917, 5.485, 9.442], [6.626, 8.439, 10.295], [10.155, 3.047, 7.147]], "Zr": [[2.107, 1.48, 6.344], [3.557, 0.929, 10.963], [8.653, 3.364, 0.949], [4.973, 7.564, 6.23], [2.705, 8.032, 3.107], [1.554, 10.026, 9.174], [2.418, 5.348, 5.224], [2.679, 4.401, 1.935], [10.056, 9.426, 0.402], [4.661, 10.827, 8.041], [0.178, 2.838, 3.773], [5.453, 2.92, 1.839], [10.738, 1.723, 9.892], [6.083, 2.985, 9.138], [7.773, 3.078, 4.1], [6.061, 0.142, 5.219], [8.703, 7.736, 6.001], [5.351, 5.622, 3.432], [8.178, 10.825, 8.352], [7.343, 0.511, 0.642]]}}, "run_times": ["melt and quench on the learned potential PET-MAD-S 1.6 (with VASP's single points, to correct its pressure), 6 runs (98 to 102 atoms): 5,367 to 7,772 s each on 4 vCPUs (AMD EPYC).", "r²SCAN+rVV10 relaxation in VASP, 6 runs (98 to 102 atoms): 266 to 1,012 s each on 16 vCPUs (AMD EPYC, Intel Xeon).", "r²SCAN response to a field in VASP, 4 runs (98 to 102 atoms): 1,154 to 2,426 s each on 16 vCPUs (AMD EPYC, Intel Xeon).", "r²SCAN+rVV10 force constants in VASP, 4 runs (98 to 102 atoms): 425 to 1,110 s each on 16 vCPUs (AMD EPYC, Intel Xeon).", "r²SCAN+rVV10 elastic constants in VASP, 6 runs (98 to 102 atoms): 612 to 1,151 s each on 16 vCPUs (AMD EPYC, Intel Xeon).", "HSE06 levels in VASP, 4 runs (98 to 102 atoms): 190 to 300 s each on 16 vCPUs (AMD EPYC).", "r²SCAN optical spectrum in VASP, 4 runs (98 to 102 atoms): 568 to 972 s each on 16 vCPUs (AMD EPYC, Intel Xeon)."]}